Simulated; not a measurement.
{"formula": "YScB4", "space_group": "P6/mmm", "property": "plasma frequency and Fermi velocity", "method": {"name": "r²SCAN", "program": "The DFT code and BoltzTraP2 26.3.1", "known_error": "In our tests on 28 metals, its plasma frequencies missed the measured ones by 13% in the median and were mostly too high, most of all in the magnets Fe and FeSn, at 1.7 and 2.6 times the measured."}, "notes": ["BoltzTraP2 interpolated the bands from 220 irreducible k-points. The sums over the Fermi surface are at 300 K, without spin–orbit coupling. The plasma frequency is Drude's, unscreened. All electrons are taken to have one mean free path λ, which isn't calculated. Correlations that make electrons heavier are left out."], "structure": {"cell": {"a": 3.214, "c": 7.415}, "sites": [["Y", "1a", 0, 0, 0], ["Sc", "1b", 0, 0, 0.5], ["B", "4h", "1/3", "2/3", 0.2655]], "relaxed_in": "r²SCAN", "starting_structure": "a calculated one from the Open Quantum Materials Database"}, "values": {"plasma_frequency_eV": 5.18, "rms_fermi_velocity_1e5_m_per_s": 6.29, "resistivity_times_mean_free_path_1e-16_ohm_m2": 11.7, "lowest_plasma_frequency_eV": 4.73, "highest_plasma_frequency_eV": 5.39, "resistivity_times_mean_free_path_along_best_axis_1e-16_ohm_m2": 10.6, "resistivity_times_mean_free_path_along_worst_axis_1e-16_ohm_m2": 14.7}, "ground_state": {"method": "r²SCAN", "program": "dft", "energy_above_hull_meV_per_atom": 14, "magnetic_order": "none"}, "notes_on_the_results": {"notes": ["The plasma frequency is 5.39 eV in the ab plane and 4.73 along c, with a root mean square of 5.18. On their own k-mesh, these sums have 0.29 states per eV and atom at the Fermi level.", "The resistivity times λ is 10.6 × 10⁻¹⁶ Ω m² in the ab plane and 14.7 along c, with a harmonic mean of 11.7."]}, "run_times": {"this_property": ["r²SCAN single point with band energies, 3 runs (6 atoms, 864 k-points): from 8 s (bands at 108 k-points) to 10 s (bands at 220 k-points) on 4 vCPUs (AMD EPYC), summing to 27 s.", "BoltzTraP2, band interpolation and Boltzmann transport, 2 runs (6 atoms, 4 bands): 9 s (108 irreducible k-points) and 10 s (220 irreducible k-points) on 4 vCPUs (AMD EPYC).", "Together these used 3.1 vCPU-minutes."]}}